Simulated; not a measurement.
{"formula": "Ca3Au7Ga4", "space_group": "C2/m", "property": "optical response and colour of a metal", "method": {"name": "r²SCAN", "program": "dft", "known_error": "In our tests on 21 metals, its reflectance near 633 nm missed the measured one by 4 percentage points in the median, but by 19 to 28 in copper, TiN and AuAl₂, and in an earlier test by 38 in VN."}, "notes": ["The spectrum is that of independent particles, without local fields or spin–orbit coupling. The free electrons' damping isn't calculated, but taken as 0.1 eV. The transitions between bands are smeared by 0.1 eV, and their lifetimes, which would smooth peaks and dips, are left out.", "A reflectance is a flat surface's at normal incidence, and the colour is that of its mirror reflection in daylight. They and ε are means over polarisations. The film is free-standing and has that mean ε, and the sunlight is AM1.5G. The sphere is far smaller than the wavelength, and a value for a range is a mean over photon energy.", "r²SCAN puts the filled d bands of Au too high, so any transitions from them begin too low, in a true metal by some tenths of an eV.", "The lowest plasmon is taken as the first energy at which ε₁ rises through zero with an ε₂ under 2, or under 5 if that zero is sharp. The strongest peak of energy loss can lie far higher. Over 8 eV ε₁ often grazes zero, so the plasmon can be many eV wide, and another zero could have counted. Its energy hasn't been tested against measurement."], "values": {"unscreened_plasma_energy_of_free_electrons_eV": 4.34, "least_unscreened_plasma_energy_over_polarisations_eV": 3.98, "polarisation_of_plasmon_and_onset": "in the direction in which the crystal conducts best", "lowest_plasmon_eV": 11.7, "interband_onset_eV": null, "reflectance_percent": {"450 nm": 61, "550 nm": 61, "633 nm": 65, "650 nm": 66}, "permittivity_at_633_nm": {"ε1": -10, "ε2": 17}, "interband_ε2": {"0.5 eV": 108, "0.75 eV": 60, "1 eV": 37, "1.25 eV": 26, "1.5 eV": 24, "2 eV": 16, "3 eV": 8.4, "5 eV": 5.3}, "plasmonic_quality_−ε1/ε2_at_633_nm": 0.6, "colour_CIELAB": {"L*": 83, "a*": 2, "b*": 1, "C*": 2}, "sunlight_absorbed_by_an_opaque_piece_percent": 32, "daylight_through_a_10_nm_film_percent": 27, "width_of_hyperbolic_range_eV": 0.0, "absorption_of_a_small_sphere_in_water_um2_per_um3": {"400 to 700 nm": 20, "700 to 1350 nm": 4.5}, "mean_interband_ε2_from_800_to_2500_nm": 45}, "structure": {"cell": {"a": 16.359, "b": 4.403, "c": 9.394, "beta": 124.62}, "sites": [["Ca", "2a", 0, 0, 0], ["Ca", "4i", 0.3201, 0, 0.315], ["Au", "2c", 0, 0, 0.5], ["Au", "4i", 0.1352, 0, 0.8705], ["Au", "4i", 0.3152, 0, 0.6848], ["Au", "4i", 0.4979, 0, 0.7273], ["Ga", "4i", 0.128, 0, 0.4085], ["Ga", "4i", 0.3227, 0, 0.9633]], "relaxed_in": "r²SCAN", "starting_structure": "a calculated one from the Alexandria database"}, "ground_state": {"method": "r²SCAN", "program": "dft", "energy_above_hull_meV_per_atom": 12, "magnetic_order": "none"}, "notes_on_the_results": {"notes": ["The free electrons' plasma energy is 4.34 eV (4.9 along b, 4.1 at 15° from a and 4.0 at 49° from c). The plasmon is given for light polarised in the direction in which the crystal conducts best. With the transitions between bands, the lowest plasmon lies at 11.70 eV, where that polarisation's ε₁ rises through zero and ε₂, with the free electrons' part, is 1.2.", "For light polarised in the direction in which the crystal conducts best, the ε₂ of the transitions between bands is already over 1 at 0.3 eV, the lowest energy that is looked at, so no onset is given. A clear window, in which it stays under 1 just above the plasmon, is looked for only where the plasmon lies under 5 eV.", "At 633 nm, depending on the polarisation, the reflectance runs from 63 to 67%, a contrast of 4 points.", "The absorption of a small sphere of it in water has no strong, clear peak between 0.5 and 5 eV, but rises to 78 μm² per μm³ by 5 eV. The sphere's plasmon needs ε₁ near −3.5 and a small ε₂.", "From 5.20 eV to 5.52 eV, ε₁ is negative for one polarisation and positive for another. But to count as hyperbolic it has to be larger in size than ε₂ in both, and no such range is 0.05 eV wide. Within that stretch it comes nearest at 5.40 eV, where ε is −1.6 + 5.4i at 56° from a and 0.18 + 5.0i at 22° from c."]}, "run_times": {"this_property": ["r²SCAN single point with independent-particle optics (14 atoms, 240 k-points, 204 bands, k·p interpolation between the k-points): 96 s on 16 vCPUs (AMD EPYC)."]}}